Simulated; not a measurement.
{"formula": "U2RhC2", "space_group": "I4/mmm", "property": "optical response and colour of a metal", "method": {"name": "r²SCAN", "program": "dft", "known_error": "In our tests on 21 metals, its reflectance near 633 nm missed the measured one by 4 percentage points in the median, but by 19 to 28 in copper, TiN and AuAl₂, and in an earlier test by 38 in VN."}, "notes": ["The spectrum is that of independent particles, without local fields or spin–orbit coupling. The free electrons' damping isn't calculated, but taken as 0.1 eV. The transitions between bands are smeared by 0.1 eV, and their lifetimes, which would smooth peaks and dips, are left out.", "A reflectance is a flat surface's at normal incidence, and the colour is that of its mirror reflection in daylight. They and ε are means over polarisations. The film is free-standing and has that mean ε, and the sunlight is AM1.5G. The sphere is far smaller than the wavelength, and a value for a range is a mean over photon energy.", "These are the figures of the magnetic order that is given, and can change much with that order. The plasma energy and colour can be far off if the moments are false. Correlation, which makes the electrons of a narrow f band heavier, is left out, so the real plasma energies are probably lower. r²SCAN misplaces the f levels of uranium, so the transitions from or to them are unreliable.", "The lowest plasmon is taken as the first energy at which ε₁ rises through zero with an ε₂ under 2, or under 5 if that zero is sharp. The strongest peak of energy loss can lie far higher. Over 8 eV ε₁ often grazes zero, so the plasmon can be many eV wide, and another zero could have counted. Its energy hasn't been tested against measurement.", "The remaining notes are on the crystal's structure and ground state.", "A partly filled 5f shell has several states in r²SCAN, and a calculation can end in one that is up to 0.1 eV per atom above the lowest, with another gap and another ranking of the magnetic orders. In our tests, r²SCAN's volumes for metals with moments on uranium ran from 4% too small to 7% too large. In our tests against measurement, r²SCAN bound uranium's carbides too weakly, by 0.05 to 0.3 eV per atom, and most where they have least carbon.", "DFT can miss strong correlation in the 5f bands of uranium, so the real states at the Fermi level may be quite different.", "r²SCAN can give a metal moments that are too large, or that the real one lacks, and can choose the wrong order."], "caution": "The crystal's structure or ground state is in some doubt; see the notes after the results.", "values": {"unscreened_plasma_energy_of_free_electrons_eV": 2.74, "least_unscreened_plasma_energy_over_polarisations_eV": 1.69, "polarisation_of_plasmon_and_onset": "across c", "lowest_plasmon_eV": 16.56, "interband_onset_eV": null, "reflectance_percent": {"450 nm": 50, "550 nm": 49, "633 nm": 51, "650 nm": 52}, "permittivity_at_633_nm": {"ε1": 5.5, "ε2": 20}, "interband_ε2": {"0.5 eV": 49, "0.75 eV": 45, "1 eV": 35, "1.25 eV": 31, "1.5 eV": 22, "2 eV": 20, "3 eV": 18, "5 eV": 8.4}, "colour_CIELAB": {"L*": 76, "a*": 1, "b*": 0, "C*": 1}, "sunlight_absorbed_by_an_opaque_piece_percent": 45, "daylight_through_a_10_nm_film_percent": 23, "width_of_hyperbolic_range_eV": 0.0, "absorption_of_a_small_sphere_in_water_um2_per_um3": {"400 to 700 nm": 12, "700 to 1350 nm": 4.7}, "mean_interband_ε2_from_800_to_2500_nm": 36}, "structure": {"cell": {"a": 3.476, "c": 12.583}, "sites": [["U", "4e", 0, 0, 0.3541], ["Rh", "2a", 0, 0, 0], ["C", "4e", 0, 0, 0.1702]], "relaxed_in": "r²SCAN", "starting_structure": "a calculated one from the Materials Project"}, "ground_state": {"method": "r²SCAN", "program": "dft", "energy_above_hull_meV_per_atom": 0, "magnetic_order": "ferromagnetic"}, "notes_on_the_results": {"notes": ["The free electrons' plasma energy is 2.74 eV (3.1 across c and 1.7 along c). The plasmon is given for light polarised across c, where the crystal conducts best. That polarisation's ε₁ first rises through zero at 0.42 eV, but with an ε₂ of 64 that is too damped to count as a plasmon. The lowest zero that is sharp, or has little loss, is the plasmon at 16.56 eV.", "For light polarised across c, the ε₂ of the transitions between bands is already over 1 at 0.3 eV, the lowest energy that is looked at, so no onset is given. A clear window, in which it stays under 1 just above the plasmon, is looked for only where the plasmon lies under 5 eV.", "At 633 nm, depending on the polarisation, it reflects 50% across c and 52% along c, a contrast of 2 points.", "The absorption of a small sphere of it in water has no strong, clear peak between 0.5 and 5 eV, but rises to 58 μm² per μm³ by 5 eV. The sphere's plasmon needs ε₁ near −3.5 and a small ε₂.", "From 5.45 eV to 6.62 eV, ε₁ is negative for one polarisation and positive for another, and that is the widest of several such stretches. But to count as hyperbolic it has to be larger in size than ε₂ in both, and no such range is 0.05 eV wide. Within that stretch it comes nearest at 6.32 eV, where ε is 0.84 + 6.3i across c and −1.6 + 5.2i along c.", "The remaining notes are on the crystal's structure and ground state.", "The ground state's moments on uranium are the spins alone, without the orbital moments that spin–orbit coupling brings. The real moments on uranium, and their order, may be quite different, and in many such metals they vanish.", "Spin–orbit coupling takes the ground state's density of states at the Fermi level from 0.71 to 1.13 per eV per atom. So large a change may come from a sharp peak, and is then unreliable."]}, "run_times": {"this_property": ["r²SCAN single point with independent-particle optics (5 atoms, 1,176 k-points, 53 empty bands, spin-polarised): 5.8 min on 4 vCPUs (AMD EPYC)."]}}